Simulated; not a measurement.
{"formula": "Ba2Sr2As2O", "space_group": "I4/mmm", "property": "Seebeck coefficient against doping and temperature", "of": {"carriers": "electrons"}, "method": {"name": "Boltzmann equation at a constant relaxation time, on r²SCAN's bands with spin–orbit coupling and without rVV10", "program": "The DFT code and BoltzTraP2 26.3.1", "known_error": "In our tests on 18 doped crystals with gaps under 1 eV in r²SCAN, it missed 76 measured coefficients by 24 μV/K in the median, and nine in ten by under 100. Our checks add no k-points between the lines that a note describes, so a value can occasionally be off by several times what they show, above all where many bands cross near an edge, as in a supercell."}, "notes": ["Each mass is that of one parabolic band with as many electrons and the same conductivity or Seebeck coefficient. Those are of the electrons alone, and count the undoped crystal's own among them.", "The values without an axis are for grains of all orientations side by side.", "While one sign of carrier conducts, the coefficient depends on how the relaxation time changes with energy, and not on its length. The second set of values has scattering in proportion to the density of states, which in doped crystals missed measurements by more, nearly always falling short, and sometimes had the wrong sign.", "The highest power factor is sought among the dopings of 10¹⁷ to 10²¹ per cm³ that give the coefficient the carriers' own sign, and leave the Fermi level within 0.5 eV of the gap.", "Doping only moves the Fermi level in the static crystal's bands, which is crude at 10²¹ per cm³. Phonon drag and polarons are left out, and whether the crystal can be so doped or so heated isn't calculated."], "caution": "Some of these results are doubtful; see the notes after them.", "values": {"net_doping_per_cm3": [1e+18, 1e+19, 1e+20, 1e+21], "seebeck_coefficient_microvolt_per_K": {"300 K": [-349, -165, -50, null], "600 K": [-444, -251, -97, null], "900 K": [-459, -308, -137, null]}, "seebeck_coefficient_with_scattering_by_density_of_states_microvolt_per_K": {"300 K": [-298, -119, -17, null], "600 K": [-384, -192, -41, null], "900 K": [-414, -241, -71, null]}, "seebeck_coefficient_by_axis_microvolt_per_K": {"a": {"300 K": [-348, -165, -50, null], "600 K": [-444, -252, -99, null], "900 K": [-460, -310, -141, null]}, "c": {"300 K": [-352, -168, -44, null], "600 K": [-438, -244, -70, null], "900 K": [-447, -282, -91, null]}}, "conductivity_over_relaxation_time_1e18_per_ohm_m_s": {"300 K": [0.1, 0.97, 7.7, null], "600 K": [0.089, 0.87, 7.2, null], "900 K": [0.086, 0.77, 6.6, null]}, "conductivity_over_relaxation_time_by_axis_1e18_per_ohm_m_s": {"a": {"300 K": [0.14, 1.3, 10, null], "600 K": [0.12, 1.2, 9.8, null], "900 K": [0.12, 1.1, 9.1, null]}, "c": {"300 K": [0.028, 0.27, 2.1, null], "600 K": [0.025, 0.24, 1.8, null], "900 K": [0.022, 0.2, 1.5, null]}}, "undoped_seebeck_coefficient_microvolt_per_K": {"600 K": -155, "900 K": -175}, "undoped_seebeck_coefficient_with_scattering_by_density_of_states_microvolt_per_K": {"600 K": -350, "900 K": -319}, "undoped_seebeck_coefficient_by_axis_microvolt_per_K": {"a": {"600 K": -142, "900 K": -168}, "c": {"600 K": -298, "900 K": -250}}, "undoped_conductivity_over_relaxation_time_1e18_per_ohm_m_s": {"600 K": 0.0012, "900 K": 0.031}, "undoped_conductivity_over_relaxation_time_by_axis_1e18_per_ohm_m_s": {"a": {"600 K": 0.0016, "900 K": 0.042}, "c": {"600 K": 0.00029, "900 K": 0.0072}}, "undoped_carriers_of_each_sign_per_cm3": {"600 K": 8000000000000000.0, "900 K": 2.6e+17}, "fermi_level_above_the_conduction_band_bottom_eV": {"300 K": [-0.04, 0.04, 0.2, null], "600 K": [-0.14, -0.01, 0.19, null], "900 K": [-0.26, -0.08, 0.16, null]}, "conductivity_mass_in_electron_masses": {"300 K": [0.28, 0.29, 0.37, null], "600 K": [0.32, 0.32, 0.39, null], "900 K": [0.36, 0.37, 0.43, null]}, "seebeck_mass_in_electron_masses": {"300 K": [0.32, 0.33, 0.36, null], "600 K": [0.34, 0.34, 0.37, null], "900 K": [0.36, 0.36, 0.39, null]}, "highest_power_factor_over_relaxation_time_1e10_W_per_m_K2_s": {"300 K": 2.7, "600 K": 7.2, "900 K": 12}, "doping_at_that_power_factor_per_cm3": {"300 K": 2e+19, "600 K": 5e+19, "900 K": 9e+19}, "seebeck_coefficient_at_that_power_factor_microvolt_per_K": {"300 K": -137, "600 K": -140, "900 K": -144}, "gap_of_these_bands_eV": 0.81}, "structure": {"cell": {"a": 4.904, "c": 17.041}, "sites": [["Ba", "4e", 0, 0, 0.1717], ["Sr", "4c", 0, 0.5, 0], ["As", "4e", 0, 0, 0.3691], ["O", "2a", 0, 0, 0]], "relaxed_in": "r²SCAN+rVV10", "starting_structure": "a calculated one, made by putting other elements into a structure from the Materials Project or the Crystallography Open Database and relaxing it with the learned potential PET-OMat"}, "ground_state": {"method": "r²SCAN+rVV10", "program": "dft", "energy_above_hull_meV_per_atom": 0, "magnetic_order": "none"}, "notes_on_the_results": {"notes": ["The undoped crystal's own electrons and holes change the coefficient by 10 μV/K or more up to 10¹⁸ per cm³ at 900 K, and the second set's often at heavier doping and lower temperature too. Those values hang on the gap, and on giving electrons and holes the same relaxation time. r²SCAN usually makes a gap too narrow. HSE06 gives these bands a gap of 1.07 eV.", "The bands have a gap of 0.81 eV, against a gap of 0.91 eV without spin–orbit coupling.", "Within 0.3 eV of their bottom, the conduction bands have minima at the zone-boundary point k = (0, 0, 1) (one valley). Here k is in the reciprocal axes of the conventional cell. Valleys with a barrier of under 15 meV between them count as one. Where two bands cross, the interpolation can make the crossing look like a valley.", "The sums count the calculated bands' states within 1.2 eV of the band edges, with BoltzTraP2's limit on the Fermi function's argument (fd._FD_XMAX) set to 60. For the second set, our script finds the mean squared velocity at each energy in bins of 0.005 meV, on up to eight randomly shifted k-meshes.", "BoltzTraP2 interpolated the bands from 199 k-points that symmetry leaves distinct, and misses further points near the edges by about 1 meV. The crystal's lattice planes lie up to 8.5 Å apart, so each k-point near a band edge was put on a line of 12 across the zone, at right angles to those planes. As a check, the sums were repeated with lines of half as many, and with a Fourier series that is smoother from one line to the next, each time with other random shifts. That changes the given tables of Seebeck coefficients and conductivities by 1% or less, with a coefficient's size taken as at least 86 μV/K and at most 500.", "The undoped values hang on the gap, and the coefficient above all on the assumption that electrons and holes have the same relaxation time. At 600 K they hold only for a perfect crystal, since a real one's defects can outnumber so few carriers. At 300 K so few carriers cross the gap that they aren't given.", "A null Seebeck coefficient at one doping is where the Fermi level would lie over 0.5 eV beyond the gap, which wasn't calculated.", "The remaining notes are on the crystal's structure and ground state.", "At its size, the gap in r²SCAN+rVV10 is typically 20 to 40% too narrow, by our tests, and can be under half the real one."]}, "run_times": {"this_property": ["r²SCAN single point, 2 runs (7 atoms): 5 s (75 k-points) and 7 s (243 k-points) on 4 vCPUs (AMD EPYC).", "r²SCAN single point with band energies, 2 runs (7 atoms, 75 k-points): 4 s (bands at 10 k-points) and 7 s (bands at 50 k-points) on 4 vCPUs (AMD EPYC).", "r²SCAN+SOC single point with band energies, 3 runs (7 atoms, 75 k-points): from 8 s (bands at 30 k-points) to 11 s (bands at 43 k-points) on 16 vCPUs (AMD EPYC), summing to 28 s.", "r²SCAN+SOC single point with band energies (7 atoms, 75 k-points, bands at 129 k-points): 64 s on 4 vCPUs (Intel Xeon).", "BoltzTraP2, band interpolation and Boltzmann transport, 3 runs (7 atoms, 7 bands): from 10 s (199 irreducible k-points) to 12 s (136 irreducible k-points) on 4 vCPUs (AMD EPYC), summing to 32 s.", "BoltzTraP2, band interpolation and search for valleys (7 atoms, 7 bands, 76 irreducible k-points): 3 s on 4 vCPUs (AMD EPYC).", "Together these used 16 vCPU-minutes."]}}